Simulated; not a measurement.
{"step": "SiH4* → SiH3* + H*", "covered_by": "Si*, 12 in the cell, or 8.8 a nm²", "face": "C54-TiSi₂(111)", "about": "Part of a network of reactions for the thermal atomic layer deposition of TiSi2 on itself. The slab was cut from the crystal at rev-vdW-DF2's lattice (a = 4.805, b = 8.267, c = 8.541 Å), and is 6.9 Å thick, with its lowest 42% of atoms held and Si outermost. In rev-vdW-DF2 it had the lowest surface energy of 26 endings of 9 low-index faces that aren't polar, each in its smallest cell, at chemical potentials midway between those of the film's equilibria with its two neighbouring solids. In rev-vdW-DF2's tests of this slab with Cl, CO and an adatom, a finer k-mesh than the energies' moved an energy of adsorption by up to 0.01 eV (1.1%), a wider cell (where the site was the same) by 0.006 eV (0.5%), and more held layers by 0.04 eV (3.5%), where the percentages are of those energies' mean size. The film is taken to be this form of the crystal, though it may grow in another, or be amorphous.", "method": "Plane-wave PAW DFT in our DFT code. rev-vdW-DF2 made the structures and vibrations, from starts that learned potentials proposed, and r²SCAN+rVV10, optB88-vdW and RPBE are single points on those structures. optB88-vdW is close kin to rev-vdW-DF2, so their agreement shows little. RPBE has no dispersion, so it binds large fragments too weakly, to the slab and to each other. A star marks what is adsorbed. Energies are electronic, with no zero-point energy unless they say so. PET-MAD ran with D3 dispersion. The slab is Ti24Si48, with its lowest 30 atoms held, in a cell of 1.36 nm² by 25 Å, with a dipole correction. Its k-mesh is 2×2 shifted for structures and 3×3 for energies, which are extrapolated from a Gaussian smearing of 0.2 eV. Each energy had a search for lower electronic states. rev-vdW-DF2's also tested for a magnet, and the other methods have spin only where it found one. In a bond or a structure the slab's atoms are marked (s) and the layer's (l), and z is from the slab's highest atom under the layer alone. Atoms count as bonded within 1.22 times the sum of their covalent radii plus 0.1 Å, and hollows of different stacking aren't told apart. Wavenumbers are with the slab held still, so by the reduced mass the stretch of a bond to one of its atoms is too low, by up to about half where that atom is much the lighter. The layer is held still too, so the stretch of a heavy atom's bond to one of its light atoms can be several times too low. The layer serves as the surface. Its atoms stay near their places in the lowest arrangement found in which all touch the slab, and none of the slab's moves by over about 1.8 Å. Each energy is taken against that layer alone. Whatever the equation names is added to the whole layer. Whether such a layer would form, or last at a process's temperature, isn't tested here. Each reactant and product is at its lowest found, in a cell of its own with the whole layer. But SiH4* was sought by landing the free molecule, so a lower form may lie behind a barrier. A path may pass through such a form, and the values still count from the given one.", "the_layer_alone_in_rev-vdW-DF2": {"copies_by_their_bonds": {"Si to 4 Si and 2 Ti": 6, "Si to 2 Si and 1 Ti": 6}, "contacts_of_bonding_length_between_copies": {"Si–Si": 12}, "it_rebuilds_the_face": "It moves atoms of the slab by up to about 1.2 Å."}, "search": "The learned potential PET-MAD began 18 scans and 40 guesses with the bonds half made, and refined the lowest. DFT tried 3 of its lowest paths, and a lower one may exist. Moves between sites are taken to be faster than the step.", "known_errors": ["Against 15 barriers of small molecules on Ru, Rh, Ir and NiAl, derived from measurements (three are those of functionals that match molecular beams, one of them RPBE), the mean absolute error was 0.41 eV (46% of the mean size) in rev-vdW-DF2, 0.50 (55%) in r²SCAN+rVV10, 0.35 (39%) in optB88-vdW and 0.16 (18%) in RPBE. On average rev-vdW-DF2 put the 7 from the gas 0.56 eV (77%) too low, the 5 splittings on the surface 0.29 eV (31%) too low and the 3 recombinations 0.28 eV (22%) too high. In rev-vdW-DF2, 29 differences between them of over 0.2 eV (0.87 on average) were 58% off, and 86% had the right sign. So rev-vdW-DF2 missed our pass mark (0.2 eV and 25%, with differences under 50% off and 85% right in sign). RPBE met it. Trends between faces are barely tested. No measured case had a halogen, a precursor or a large ligand, or was on Mo or a silicide.", "That check is of clean faces. Among spectators only two values were checked, water's binding among O on Ru and CO's barrier to burning among O on Rh (with 0.44 of a layer, against the measured 0.5), and the mean absolute error was 0.18 eV (20% of the mean size) in rev-vdW-DF2, 0.33 (37%) in r²SCAN+rVV10, 0.18 (21%) in optB88-vdW and 0.27 (30%) in RPBE. These are too few for a pass.", "A lower arrangement may exist. A fragment that is no step's reactant has seldom had such a start.", "Of 161 random states and tops on covered faces, a search twice as long from another seed found one lower by over 0.1 eV for 29 (18%), by 1.12 eV at most, and only a higher one for 25. It found one for 1 of the 2 that had none.", "In 14 random cases with no spin in the narrower cells, VASP's r²SCAN+rVV10 gave the saddles' heights over their two ends within 0.008 eV of this program's on average (1.0% of their mean size), and 0.04 eV at worst."], "outcome": "The top is a saddle that was converged on DFT's forces, with a negative curvature along its mode. DFT relaxations from its two sides gave the structures before and after it. Those could stop at 0.05 eV/Å, so either may be a shelf and no true minimum.", "top_above_the_reactants_eV": {"covered": {"rev-vdW-DF2": 0.93, "r²SCAN+rVV10": 0.91, "optB88-vdW": 1.01, "RPBE": 0.98, "range": "0.10 eV, 10% of their mean size (0.10 eV without RPBE)"}}, "top_above_the_free_molecule_eV": {"covered": {"rev-vdW-DF2": 0.71, "r²SCAN+rVV10": 0.7, "optB88-vdW": 0.73, "RPBE": 1.11, "range": "0.41 eV, 50% of their mean size (0.03 eV without RPBE)", "signs": "agree"}, "clean": {"r²SCAN+rVV10": -0.36, "optB88-vdW": -0.3, "RPBE": 0.18}}, "top_above_the_products_eV": {"covered": {"rev-vdW-DF2": 1.48, "r²SCAN+rVV10": 1.65, "optB88-vdW": 1.48, "RPBE": 1.48, "range": "0.17 eV, 11% of their mean size (0.17 eV without RPBE)"}, "clean": {"r²SCAN+rVV10": 0.37, "optB88-vdW": 0.3, "RPBE": 0.28}}, "reaction_energy_eV": {"covered": {"rev-vdW-DF2": -0.55, "r²SCAN+rVV10": -0.74, "optB88-vdW": -0.48, "RPBE": -0.5, "range": "0.26 eV, 46% of their mean size (0.26 eV without RPBE)", "signs": "agree"}, "clean": {"rev-vdW-DF2": -0.47, "r²SCAN+rVV10": -0.54, "optB88-vdW": -0.35, "RPBE": -0.2}}, "rise_of_the_top_from_the_clean_face_eV": {"r²SCAN+rVV10": 1.06, "optB88-vdW": 1.03, "RPBE": 0.93, "signs": "agree"}, "rates": {"about": "By transition-state theory, at kT/h over the highest in free energy of the top and the two sides, with no tunnelling, diffusion or count of equivalent paths. Where two fragments meet, a constant is per site, and is to be multiplied by both coverages. The adsorbate's atoms vibrate harmonically on a rigid slab, with imaginary modes and those under 50 cm⁻¹ raised to that, which understates the entropy of what is loosely bound. They leave out the layer's own vibrations and the entropy of its arrangements.", "°C": [200, 300, 400], "forward": {"rev-vdW-DF2_zero_point_change_to_the_top_eV": -0.07, "rev-vdW-DF2_prefactor_over_the_top_at_300_°C_per_s": "2.4e+11", "log10_rate_constant_per_s": {"rev-vdW-DF2": [2.2, 3.8, 5.0], "r²SCAN+rVV10": [2.5, 4.0, 5.1], "optB88-vdW": [1.4, 3.2, 4.4], "RPBE": [1.7, 3.4, 4.6], "range": [1.1, 0.8, 0.7], "range_without_RPBE": [1.1, 0.8, 0.7]}}, "backward": {"rev-vdW-DF2_zero_point_change_to_the_top_eV": -0.07, "rev-vdW-DF2_prefactor_over_the_top_at_300_°C_per_s": "3.9e+12", "log10_rate_constant_per_s": {"rev-vdW-DF2": [-2.5, 0.1, 2.0], "r²SCAN+rVV10": [-4.3, -1.3, 0.8], "optB88-vdW": [-2.5, 0.1, 2.0], "RPBE": [-2.5, 0.1, 2.0], "range": [1.8, 1.4, 1.2], "range_without_RPBE": [1.8, 1.4, 1.2]}}, "from_the_gas": {"about": "Of an ideal gas that is trapped at every collision, and then either leaves or takes this step, on 15 sites a nm².", "collisions_per_site_and_s_at_10_Pa": [14000.0, 13000.0, 12000.0], "log10_chance_per_collision": {"rev-vdW-DF2": [-9.5, -8.1, -7.1], "r²SCAN+rVV10": [-9.4, -8.0, -7.0], "optB88-vdW": [-9.7, -8.3, -7.3], "RPBE": [-13.8, -11.7, -10.1], "range": [4.4, 3.7, 3.1], "range_without_RPBE": [0.3, 0.3, 0.3]}}}, "in_rev-vdW-DF2": {"apart": {"SiH4*": "no bond to the slab", "H*": "H to 1 Si", "SiH3*": "Si to 1 Si"}, "along_the_path": {"before": {"eV_against_the_top_on_the_structures_mesh": -0.87, "parting_Si1–H2_Å": 1.5, "bonded": "no bond to the slab"}, "top": {"eV_against_the_top_on_the_structures_mesh": 0.0, "parting_Si1–H2_Å": 1.68, "bonded": "Si to 1 Si; H to 1 Si"}, "after": {"eV_against_the_top_on_the_structures_mesh": -1.11, "parting_Si1–H2_Å": 2.87, "bonded": "Si to 1 Si; H to 1 Si"}}, "at_the_top": {"bonds_to_the_slab_Å": {"Si1–Si(l)": [2.7], "H2–Si(l)": [1.73]}, "own_bonds_Å": {"Si1–H2": 1.68, "Si1–H3": 1.49, "Si1–H4": 1.51, "Si1–H5": 1.49}, "bader_charge_e": -0.16, "bader_charges_e": {"Si1": 2.33, "H2": -0.59, "H3": -0.64, "H4": -0.63, "H5": -0.64}, "work_function_eV": {"the_layer_alone": 5.03, "with_it": 4.93}, "wavenumbers_cm-1": "391i 39 97 156 273 390 623 747 831 873 954 1224 2046 2128 2159", "structure_Å": "Si1 0.00 0.00 3.36; H2 -0.88 -0.34 1.97; H3 1.13 -0.96 3.54; H4 -1.19 -0.56 4.11; H5 0.26 1.33 3.99; Si(l) 1.13 0.89 1.08; Si(l) -1.13 -0.84 0.33"}}, "notes": ["SiH4* is taken as it lands from the gas, with no full bond from its Si to the slab. A form with one may be much lower, and may be the one in which it lands on another face.", "The clean face's top is no saddle.", "The two faces' tops are bound in unlike ways, so their difference includes a change of path.", "Where a top lies below the reactants or the products, the barrier is only the rise to the higher of those.", "In RPBE the reactant lies above the free molecule at this structure, so barriers and rates from that state mean little there."], "doubts": ["Some of these results are doubtful; see the notes after them."], "notes_on_the_results": {"doubts": ["SiH4* on the clean face has a pose 0.14 eV lower in rev-vdW-DF2 that counts as broken, though its Si–H distance is only 1.97 Å, so its energy depends on where a bond is taken to end.", "In rev-vdW-DF2 4 of 6 starts of SiH4* on the clean face didn't stay as they were. The lowest of those became SiH3* + H*, 0.14 eV below the given state, which may be short-lived."]}, "run_times": ["a search for a fragment's layers with the learned potential PET-MAD (102 atoms): 2,171 s on 16 vCPUs (AMD EPYC).", "anneals by molecular dynamics, and relaxations with a learned potential, and not DFT (84 atoms): 143 s on one shared H100.", "relaxations with a learned potential, and not DFT (84 atoms): 1 s on one shared H100.", "rev-vdW-DF2 relaxation of a slab in our DFT code, 3 runs (84 atoms): 62 to 157 s each on 16 vCPUs (AMD EPYC, Intel Xeon).", "rev-vdW-DF2 single point on a slab in our DFT code, with a search for lower electronic states, 4 runs (84 to 89 atoms): 19 to 446 s each on 16 vCPUs (AMD EPYC).", "a search for a fragment's poses with the learned potential PET-MAD (89 atoms): 406 s on 16 vCPUs (Intel Xeon).", "a search for a step's saddles with the learned potential PET-MAD (89 atoms): 947 s on 16 vCPUs (AMD EPYC).", "rev-vdW-DF2 search for a saddle and its ends in our DFT code, with the learned potential PET-MAD choosing the steps (89 atoms): 550 s on 16 vCPUs (AMD EPYC).", "r²SCAN+rVV10 single point on a slab in our DFT code, with a search for lower electronic states, 2 runs (84 to 89 atoms): 125 to 181 s each on 16 vCPUs (AMD EPYC, Intel Xeon).", "optB88-vdW single point on a slab in our DFT code, with a search for lower electronic states, 2 runs (84 to 89 atoms): 56 to 71 s each on 16 vCPUs (AMD EPYC, Intel Xeon).", "RPBE single point on a slab in our DFT code, with a search for lower electronic states, 2 runs (84 to 89 atoms): 77 to 92 s each on 16 vCPUs (Intel Xeon).", "rev-vdW-DF2 force constants of an adsorbate by finite differences in our DFT code (89 atoms): 656 s on 16 vCPUs (AMD EPYC)."]}